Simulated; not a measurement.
{"formula": "Mg2SnO4", "space_group": "Fd-3m", "property": "electric field gradients and quadrupole couplings", "method": {"name": "r²SCAN", "program": "dft", "known_error": "In our tests on 74 crystals, 83 quadrupole couplings of various elements lay typically 10% from the measured ones, and within 25% four times in five, though small ones can be far off."}, "notes": ["The gradients are for atoms at rest. Vzz is the tensor's principal value of largest size. A coupling is the size of eQVzz/h, for the isotope's tabulated quadrupole moment Q (Stone, IAEA, INDC(NDS)-0833, 2021).", "Spin–orbit coupling is left out, which can move the gradients at and beside Sn. In our tests it moved some heavy elements' by next to nothing, and Bi's in Bi₂Se₃ by over half.", "The remaining notes are on the crystal's structure and ground state.", "The gap in r²SCAN is typically 20 to 30% too narrow, by our tests."], "caution": "The crystal's structure or ground state is in some doubt; see the notes after the results.", "values": {"sites": {"Mg": {"Vzz_1e21_V_per_m2": 0.103, "asymmetry": 0.0, "Vzz_axis": "along ⟨111⟩", "isotope": "25Mg", "quadrupole_coupling_size_MHz": 0.495, "highest_NQR_line_MHz": 0.148}, "Sn": {"Vzz_1e21_V_per_m2": 0.0}, "O": {"Vzz_1e21_V_per_m2": 9.6, "asymmetry": 0.0, "isotope": "17O", "quadrupole_coupling_size_MHz": 5.94, "highest_NQR_line_MHz": 1.78}}}, "structure": {"origin_choice": 2, "cell": {"a": 8.572}, "sites": [["Mg", "16c", 0, 0, 0], ["Sn", "8b", 0.375, 0.375, 0.375], ["O", "32e", 0.2424, 0.2424, 0.2424]], "relaxed_in": "r²SCAN", "starting_structure": "a calculated one from the Alexandria database"}, "ground_state": {"method": "r²SCAN", "program": "dft", "energy_above_hull_meV_per_atom": 37, "magnetic_order": "none"}, "notes_on_the_results": {"notes": ["Among the atoms of Mg, Vzz lies along 4 different directions.", "The remaining notes are on the crystal's structure and ground state.", "The crystal lies 37 meV per atom above another structure of this formula, one from Alexandria in space group P4_122."]}, "run_times": {"this_property": ["r²SCAN single point with electric field gradients (14 atoms, 6×6×6 k-mesh): 6 s on 4 vCPUs (AMD EPYC)."]}}